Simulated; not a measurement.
{"formula": "MgTaOsAl", "space_group": "F-43m", "property": "refractive index and optical absorption", "method": {"name": "r²SCAN by independent particles, moved to HSE06's gap, without excitons, local fields, phonons or spin–orbit coupling", "program": "dft", "known_error": "In our tests on 54 crystals with direct gaps over 1.2 eV, it missed the refractive index measured below the gap by 3% on average, while Abbe numbers were about a quarter too high, and absorption near the edge was often only half the measured."}, "notes": ["If p, d or f levels of Os form a band edge, spin–orbit coupling mixes them, which can brighten a weak or forbidden transition, though not one that parity forbids.", "The onsets share the error of HSE06's gap. In our tests on 13 compounds of Ru, Rh or Os without moments, to which it gave under 2.3 eV, HSE06's gap was always wider than the measured one, by 0.35 eV on average.", "The remaining notes are on the crystal's structure and ground state.", "In an intermetallic compound, boride, carbide or silicide of a transition metal, the gap in r²SCAN can be too wide as well as too narrow."], "caution": "Some of these results are doubtful; see the notes after them.", "structure": {"cell": {"a": 6.279}, "sites": [["Mg", "4a", 0, 0, 0], ["Ta", "4c", 0.25, 0.25, 0.25], ["Os", "4b", 0.5, 0.5, 0.5], ["Al", "4d", 0.75, 0.75, 0.75]], "relaxed_in": "r²SCAN", "starting_structure": "a calculated one from the Open Quantum Materials Database"}, "values": {"refractive_index_at_long_wavelengths": 4.47, "electronic_permittivity": 20.0, "refractive_index_at_589_nm": 6.49, "abbe_number": null, "onset_of_direct_absorption_at_1_per_μm_eV": 1.83, "onset_above_band_gap_eV": 0.77, "onset_of_direct_absorption_at_10_per_μm_eV": 1.88, "direct_absorption_at_589_nm_per_μm": 48, "efficiency_of_an_ideal_solar_cell_0.5_μm_thick_by_direct_absorption_percent": 13.9}, "ground_state": {"method": "r²SCAN", "program": "dft", "energy_above_hull_meV_per_atom": 54, "magnetic_order": "none"}, "notes_on_the_results": {"notes": ["Every transition is moved up by 0.28 eV, which makes the least direct gap 1.53 eV, as in HSE06. The band gap in HSE06 is 1.06 eV, and without phonons nothing is absorbed between the two.", "The transition across r²SCAN's least direct gap, at L, is weak: its Kane energy 2|p|²/m is 0.01 eV, as a mean over polarisations. That is summed over the 2 transitions within about 0.03 eV of the lowest. The first transition at that point whose mean Kane energy is 1 eV or more lies 0.92 eV higher.", "Direct absorption that is under 1 per μm, but can still matter in a thick piece, begins at the least direct gap of 1.53 eV.", "Up to 9 eV, the mean ε₂, smoothed by 0.1 eV, has a peak of 36 at 2.5 eV.", "Light of 589 nm lies above the direct gap, so the index there is the real part of a complex one, which we haven't tested and which can change fast with the wavelength. The index doesn't rise from 656 nm to 486, where it is 7.06 and 4.84, so it has no Abbe number.", "Sunlight (AM1.5G) offers 45.3 mA/cm² above the band gap of 1.06 eV, of which a film 500 nm thick on a mirror, with no reflection at its front, absorbs 20.2 by direct transitions. With only the radiative loss of a perfect absorber with that gap, a film's efficiency would be 13.9%. With so indirect a gap a real film also absorbs with a phonon's help, as silicon does, and could be far more efficient.", "Spin–orbit coupling, which is left out, narrows the least direct gap by 0.10 eV, and may move the onsets by as much."]}, "run_times": {"this_property": ["HSE06 single point with band energies (4 atoms, 6×6×6 k-mesh, bands at 4 k-points): 12 s on 16 vCPUs (Intel Xeon).", "r²SCAN single point with independent-particle optics (4 atoms, 8×8×8 k-mesh, 45 bands, k·p interpolation between the k-points): 27 s on 4 vCPUs (Intel Xeon).", "r²SCAN single point with independent-particle optics (4 atoms, 8×8×8 k-mesh, 1 k-point for the optics, 17 empty bands): 9 s on 4 vCPUs (Intel Xeon).", "Together these used 5.6 vCPU-minutes."]}}